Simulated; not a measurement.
{"formula": "NiO", "space_group": "Fm-3m", "property": "the electronic and static permittivities, Born charges and optical vibrations at Γ", "method": {"name": "the dielectric response, starting from the crystal as relaxed in r²SCAN0", "program": "our DFT code", "run_in": "PBEsol+U", "as_run": ["Perturbation theory here doesn't take r²SCAN0 with spin, so the crystal was relaxed again in PBEsol+U, with a U of 6.2 eV on Ni. Its cell is then 1.6% larger, and its gap on the k-mesh is 3.10 eV."], "in_general": "Perturbation theory gives the electronic permittivity and Born charges, without dispersion corrections. Where it can't take the ground state's functional, the crystal is relaxed in another. Harmonic vibrations give the ions' part. Against measurements, r²SCAN's electronic permittivity was typically 5% off (HSE06's 2%), at worst 31% high or 66% low, and the top frequency 3%. Across 120 crystals, r²SCAN's static permittivity was typically 4% off below 20, and 21% above. Our DFT code gives the electrons' response and force constants. A repeat uses VASP. Our own scripts take slopes where VASP gives only forces or Berry phases, impose symmetry and sum rules, find the modes, and apply Gonze and Lee's formulas.", "caveats": ["In our tests on other crystals, without a U, PBEsol's electronic permittivity was typically 10% above measurement, and more at narrow gaps."]}, "notes": ["Perturbation theory here doesn't take r²SCAN0 with spin, so the crystal was relaxed again in PBEsol+U, with a U of 6.2 eV on Ni. Its cell is then 1.6% larger, and its gap on the k-mesh is 3.10 eV. In our tests on other crystals, without a U, PBEsol's electronic permittivity was typically 10% above measurement, and more at narrow gaps.", "Our DFT code calculated the response to a field and the vibrations at Γ by perturbation theory in PBEsol+U, for the relaxed crystal, in its magnetic order and averaged over that order's domains."], "structure": {"cell": {"a": 4.158}, "sites": [["Ni", "4a", 0, 0, 0], ["O", "4b", 0.5, 0.5, 0.5]], "relaxed_in": "r²SCAN0", "starting_structure": "a measured one from the Crystallography Open Database"}, "values": {"electronic_permittivity": 5.8, "static_permittivity": 12.7, "refractive_index": 2.407, "birefringence": 0, "lowest_optical_vibration_at_Γ_in_cm⁻¹": 384, "highest_vibration_at_Γ_without_the_longitudinal_shift_in_cm⁻¹": 384, "highest_vibration_at_Γ_with_the_longitudinal_shift_in_cm⁻¹": 569}, "notes_on_the_results": {"notes": ["Electronic permittivity ε∞, with the ions held: 5.80. Well below the gap and above the vibrations, the mean gives a refractive index of 2.407.", "Born charges in e, as means over directions: Ni +2.19, O −2.19.", "Static permittivity, with the ions free and the cell held: 12.7. The ions' part comes from the vibration at 384 cm⁻¹, whose kinetic energy is 79% O and 21% Ni.", "Optical vibrations at Γ, without the longitudinal shift, in cm⁻¹: 384* (×3). Those marked * are infrared-active. With the field that a long polar wave brings, the highest frequency in any direction is 569 cm⁻¹."]}, "run_times": {"this_calculation": ["Our DFT code, PBEsol+U single point, 2 runs (4 atoms, spin-polarised): 2 s (256 k-points) and 10 s (1,323 k-points) on 4 vCPUs (Intel Xeon).", "Our DFT code, PBEsol+U relaxation (4 atoms, 256 k-points, spin-polarised, 5 steps): 16 s on 4 vCPUs (Intel Xeon).", "Our DFT code, PBEsol+U single point with band energies, 2 runs (4 atoms, 1,323 k-points, spin-polarised): 10 s (bands at 155 k-points) and 14 s (bands at 24 k-points) on 4 vCPUs (Intel Xeon).", "Our DFT code, PBEsol+U DFPT Γ-point phonons, permittivity and Born charges with their ground state (4 atoms, 256 k-points, 256-point k-mesh for the field's response in a reduced basis, spin-polarised): 1.9 min on 4 vCPUs (Intel Xeon).", "Together these used 11 vCPU-minutes."]}}